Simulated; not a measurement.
{"formula": "Ta4AlC3", "space_group": "P6_3/mmc", "property": "relaxed structure and ground state", "method": {"name": "RPBE", "program": "dft", "in_general": "The crystal is relaxed with density functional theory in a plane-wave PAW code, using RPBE, a GGA functional, with spin. DFT starts from a learned potential's guess (PET-MAD or PET-OMat) where that lies near the starting structure, and from the starting structure too where the guess goes far. A few collinear magnetic orders are tried wherever a moment survives, and the relaxation keeps the starting symmetry unless such an order lowers it. All this is at 0 K, for perfectly ordered crystals, without zero-point energy, spin–orbit coupling, a Hubbard U or long-range dispersion forces.", "caveats": ["Two forms have this group. This is β, with some Ta in trigonal prisms of C, and α is calculated apart."]}, "values": {"volume_Å3_per_atom": 13.04, "density_g_per_cm3": 12.52, "formation_energy_eV_per_atom": -0.484, "band_gap_eV": 0.0, "magnetic_order": "none"}, "structure": {"cell": {"a": 3.117, "c": 24.801}, "sites": [["Ta", "4f", "1/3", "2/3", 0.0546], ["Ta", "4f", "1/3", "2/3", 0.6589], ["Al", "2c", "1/3", "2/3", 0.25], ["C", "2a", 0, 0, 0], ["C", "4e", 0, 0, 0.1102]], "relaxed_in": "RPBE", "starting_structure": "a calculated one from the Materials Project", "before_relaxation": {"space_group": "P6_3/mmc", "cell": {"a": 3.108, "c": 24.682}, "sites": [["Ta", "4f", "1/3", "2/3", 0.0546], ["Ta", "4f", "1/3", "2/3", 0.6592], ["Al", "2c", "1/3", "2/3", 0.25], ["C", "2a", 0, 0, 0], ["C", "4e", 0, 0, 0.1103]]}}, "notes_on_the_results": {"notes": ["Relaxed Ta₄AlC₃: space group P6_3/mmc, 16 atoms in the primitive cell, 13.04 Å³ per atom, 12.52 g/cm³", "Neighbours: Ta1 has 6 C (3 at 2.25 and 3 at 2.27 Å) and 12 Ta (6 at 3.12, 3 at 3.15 and 3 at 3.25 Å) [TaC₆ trigonal prism]. Ta2 has 3 C at 2.17 Å, 3 Al at 2.89 Å and 9 Ta (6 at 3.12 and 3 at 3.15 Å). Al has 6 Ta at 2.89 Å and 6 Al at 3.12 Å [anticuboctahedron]. C1 has 6 Ta at 2.25 Å. C2 has 6 Ta (3 at 2.17 and 3 at 2.27 Å).", "Formation energy: −0.484 eV per atom, from bcc Ta (space group Im-3m), fcc Al (space group Fm-3m) and graphite (space group P6_3/mmc).", "Magnetism: no moments. No lower state came from starting with parallel spins.", "Band gap (RPBE): none, so it is a metal. Its electrons could fill whole bands, but these overlap the next by at least 1.51 eV. The density of states at the Fermi level, averaged over about 0.1 eV, is 0.27 per eV per atom."]}, "run_times": {"this_calculation": ["The learned potential PET-MAD, first guess at the structure, which DFT may not use (16 atoms): 8 s on 4 vCPUs (AMD EPYC).", "RPBE single point, 5 runs (16 atoms): from 4 s (242 k-points, light settings) to 21 s (242 k-points, spin-polarised, light settings) on 4 vCPUs (AMD EPYC), summing to 51 s.", "RPBE relaxation, 2 runs (16 atoms): 25 s (288 k-points, 6 steps) and 25 s (512 k-points, 5 steps) on 16 vCPUs (Intel Xeon).", "RPBE single point with band energies (16 atoms, 338 k-points, bands at 116 k-points): 16 s on 16 vCPUs (Intel Xeon).", "Together these used 22 vCPU-minutes."]}}